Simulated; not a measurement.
{"formula": "Mg6CoO8", "space_group": "Fm-3m", "property": "orbital make-up of the electronic states", "method": {"name": "r²SCAN+U (U = 2.3 eV on Co), with Löwdin's projections of the states", "program": "our DFT code", "known_error": "In our tests on eleven compounds of Cr to Ni, VASP's U, which acts on other orbitals than our DFT code's, gave the d states 1 to 9 points more of the valence edge, in one made the lowest empty state another band's, and moved the d states' centre up by up to 0.4 eV and the anion's p down by up to 0.6 in the five where those were compared, while another choice of orbitals often changes a share by 10 to 60% of itself."}, "notes": ["Our DFT code projects the states on free atoms' orbitals, made orthogonal by Löwdin's method, and our own script averages over energy, so counts and shares are approximate.", "A shell's centre is the mean energy of the middle 80% of its filled states, over all its element's atoms, and its marks are the means around their 10% and 90% points. Its count includes its share of the bonds, so a formally empty shell has one too.", "What a shell has below the lowest energy that is counted, as in the 2s bands of N, O and F, is left out, so its count can be short.", "Energies are from the valence-band top, and states are counted down to −12 eV. A shell may have gaps between its marks, so its centre is a mean and needn't be a level. Weight in a distant band can pull a mark far out, and the centre too.", "The U lowers the filled states of the shell that it acts on and raises the empty ones, so these figures depend on its size.", "The shares of the highest filled and the lowest empty state are means over any states that are degenerate with them. Those within 0.3 eV can differ, since a flatter band nearby can outweigh that state.", "The rest of the states lies in shells that aren't named, such as most elements' outer s, or in no orbital, as between the atoms. Most metals' empty p shells aren't projected on, so their neighbours' counts and shares take in part of that weight.", "The remaining notes are on the crystal's structure and ground state.", "In our tests on oxides, the gap in r²SCAN with a U missed measured ones by 0.5 eV on average, and was about as often too wide as too narrow.", "r²SCAN+U can choose the wrong magnetic order, or give one to a crystal that really has none."], "caution": "The crystal's structure or ground state is in some doubt; see the notes after the results.", "values": {"filled_shells": {"Co 3d": {"electrons_per_atom": 6.9, "centre_eV": -3.03, "lower_mark_eV": -5.2, "upper_mark_eV": -0.3}, "O 2p": {"electrons_per_atom": 5.4, "centre_eV": -1.99, "lower_mark_eV": -4.1, "upper_mark_eV": -0.4}}, "shares_within_0.3_eV_of_the_valence_band_top_percent": {"O 2p": 78, "Co 3d": 21, "the rest": 2}, "shares_within_0.3_eV_of_the_conduction_band_bottom_percent": {"Co 3d": 76, "O 2p": 21, "the rest": 3}, "shares_of_the_highest_filled_state_percent": {"O 2p": 64, "Co 3d": 34, "the rest": 2}, "shares_of_the_lowest_empty_state_percent": {"Co 3d": 50, "O 2p": 42, "the rest": 8}}, "structure": {"cell": {"a": 8.338}, "sites": [["Mg", "24d", 0, 0.25, 0.25], ["Co", "4a", 0, 0, 0], ["O", "8c", 0.25, 0.25, 0.25], ["O", "24e", 0.2278, 0, 0]], "relaxed_in": "r²SCAN+U (U = 2.3 eV on Co)", "starting_structure": "a calculated one from the Alexandria database"}, "ground_state": {"method": "r²SCAN+U", "program": "our DFT code", "energy_above_hull_meV_per_atom": 0, "magnetic_order": "antiferromagnetic"}, "notes_on_the_results": {"notes": ["The remaining notes are on the crystal's structure and ground state.", "The electrons with a U may settle in several states, and this is the lowest that a search found in this cell."]}, "run_times": {"this_property": ["Our DFT code, r²SCAN+U single point with density of states (30 atoms, 75 k-points, 700-point k-mesh for the density of states, spin-polarised): 2.8 min on 16 vCPUs (AMD EPYC)."]}}